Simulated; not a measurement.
{"formula": "Yb3CoSn6", "space_group": "Cmcm", "property": "electric field gradients and quadrupole couplings", "method": {"name": "r²SCAN", "program": "dft", "known_error": "In our tests on 74 crystals, 83 quadrupole couplings of various elements lay typically 10% from the measured ones, and within 25% four times in five, though small ones can be far off."}, "notes": ["The gradients are for atoms at rest. Vzz is the tensor's principal value of largest size. A coupling is the size of eQVzz/h, for the isotope's tabulated quadrupole moment Q (Stone, IAEA, INDC(NDS)-0833, 2021). A site's number counts its element's sites in the structure's order.", "Spin–orbit coupling is left out, which can move the gradients at and beside Yb and Sn. In our tests it moved some heavy elements' by next to nothing, and Bi's in Bi₂Se₃ by over half.", "The remaining notes are on the crystal's structure and ground state.", "r²SCAN binds trivalent Yb too weakly, by about 0.6 eV for each Yb atom beyond its usual error, and divalent YbCl₂ by 0.4, in our tests against measurement. It also puts Yb's filled 4f levels too high, which narrows the gap of a compound of divalent Yb or closes it."], "caution": "Some of these results are doubtful; see the notes after them.", "values": {"sites": {"Yb1": {"Vzz_1e21_V_per_m2": null}, "Yb2": {"Vzz_1e21_V_per_m2": null}, "Co": {"Vzz_1e21_V_per_m2": 3.97, "asymmetry": 0.81, "Vzz_axis": "along c", "isotope": "59Co", "quadrupole_coupling_size_MHz": 40.3, "highest_NQR_line_MHz": 8.03}, "Sn1": {"Vzz_1e21_V_per_m2": 15.9, "asymmetry": 0.68}, "Sn2": {"Vzz_1e21_V_per_m2": 28.9, "asymmetry": 0.31}, "Sn3": {"Vzz_1e21_V_per_m2": -24.3, "asymmetry": 0.18}, "Sn4": {"Vzz_1e21_V_per_m2": 14.9, "asymmetry": 0.94}}}, "structure": {"cell": {"a": 4.621, "b": 16.002, "c": 13.116}, "sites": [["Yb", "4c", 0, 0.0963, 0.25], ["Yb", "8f", 0, 0.0994, 0.595], ["Co", "4c", 0, 0.2941, 0.25], ["Sn", "4c", 0, 0.4512, 0.25], ["Sn", "4c", 0, 0.7309, 0.25], ["Sn", "8f", 0, 0.2444, 0.071], ["Sn", "8f", 0, 0.4301, 0.5773]], "relaxed_in": "r²SCAN", "starting_structure": "a calculated one from the Materials Project"}, "ground_state": {"method": "r²SCAN", "program": "dft", "energy_above_hull_meV_per_atom": 0, "magnetic_order": "none"}, "notes_on_the_results": {"notes": ["In 10²¹ V/m², Vzz comes out as −9.15 (asymmetry 0.46) at Yb1 and −3.66 (asymmetry 0.75) at Yb2. That isn't given as a value, since the f shell may be partly filled, and this calculation can't be relied on for which of its orbitals are filled.", "By Löwdin's projections, Co's d orbitals hold 8.06 electrons, and dxy + dx²−y² − (dxz + dyz)/2 − dz² is +0.14, with z along the axis of Vzz. These counts move charge from anions to cations, so they compare only between sites with like neighbours, and to about 0.03 electron. A positive imbalance makes Vzz more positive, but uneven p orbitals, which aren't counted, often outweigh it.", "At Sn1, Sn2, Sn3 and Sn4, a coarser mesh of k-points may change the gradient by up to a quarter, or by 0.04 × 10²¹ V/m² where it is small.", "Where the asymmetry is near 1, Vzz's sign and axis say little.", "The remaining notes are on the crystal's structure and ground state.", "Spin–orbit coupling takes the ground state's density of states at the Fermi level from 0.55 to 1.68 per eV per atom. So large a change may come from a sharp peak, and is then unreliable."]}, "run_times": {"this_property": ["r²SCAN single point with electric field gradients, 2 runs (20 atoms): 64 s (180 k-points) and 81 s (432 k-points) on 16 vCPUs (AMD EPYC).", "r²SCAN single point (20 atoms, 180 k-points): 79 s on 16 vCPUs (AMD EPYC).", "Together these used 60 vCPU-minutes."]}}